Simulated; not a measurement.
{"formula": "Ni2CoO2(BO3)", "space_group": "Pbam", "property": "infrared spectrum", "method": {"name": "r²SCAN+U (U = 2.4 eV on Ni and 2.3 eV on Co), from the harmonic vibrations at Γ and the Born charges, with those charges from Berry phases, and with the electronic permittivity in HSE06", "program": "dft", "known_error": "In our tests of r²SCAN on 200 measured infrared and Raman lines of 41 crystals, half of the frequencies were within 1.6% and nine in ten within 7%, soft ones worst, but no intensity was compared with a measurement; none of those tests was on a magnet."}, "notes": ["In our tests HSE06's electronic permittivity was 5% below the measured one in MnO, and 7 to 25% below PBEsol+U's in four oxides.", "By symmetry, the optical modes are 16Ag + 16B1g + 8B2g + 8B3g, seen in Raman spectra alone; 9B1u + 19B2u + 19B3u, seen in infrared spectra alone; and 10Au, seen in neither.", "Only a few kinds of bond are examined in naming a mode's motion, so it may also stretch others.", "The lines are at their harmonic, transverse frequencies. Stability away from Γ wasn't calculated. Intensities are areas, averaged over directions and for a mole of the formula as it's written. A relative one has the largest as 100, and is null where symmetry forbids the line. Brackets give the direction of the field that is absorbed. Only the main shares of the kinetic energy are given.", "The remaining notes are on the crystal's structure and ground state.", "In our tests on oxides of divalent Mn or Ni, the gap in r²SCAN with a U was mostly too narrow, by up to 1.8 eV.", "r²SCAN+U can choose the wrong magnetic order, or give one to a crystal that really has none."], "values": {"infrared_active_lines": 47, "strongest_line_cm-1": 1226, "its_intensity_km_per_mol": 1644, "total_intensity_km_per_mol": 6324, "highest_polar_longitudinal_frequency_cm-1": 1364, "lines": [{"frequency_cm-1": 72, "symmetry": "Au", "relative_intensity": null, "raman_active": false, "kinetic_energy": "Ni 47%, O 28%, Co 25%"}, {"frequency_cm-1": 97, "symmetry": "B2g", "relative_intensity": null, "raman_active": true, "kinetic_energy": "Ni 46%, O 30%, Co 22%"}, {"frequency_cm-1": 125, "symmetry": "Au", "relative_intensity": null, "raman_active": false, "kinetic_energy": "Ni 73%, O 24%"}, {"frequency_cm-1": 126, "symmetry": "B3g", "relative_intensity": null, "raman_active": true, "kinetic_energy": "Ni 57%, O 29%"}, {"frequency_cm-1": 126, "symmetry": "B2u (∥ b)", "relative_intensity": 0, "raman_active": false, "kinetic_energy": "Ni 47%, Co 28%, O 24%"}, {"frequency_cm-1": 138, "symmetry": "Ag", "relative_intensity": null, "raman_active": true, "kinetic_energy": "Ni 54%, O 25%, Co 18%"}, {"frequency_cm-1": 141, "symmetry": "B1u (∥ c)", "relative_intensity": 0, "raman_active": false, "kinetic_energy": "Ni 80%, O 19%"}, {"frequency_cm-1": 157, "symmetry": "B3u (∥ a)", "relative_intensity": 0, "raman_active": false, "kinetic_energy": "Ni 81%, O 17%"}, {"frequency_cm-1": 163, "symmetry": "B3g", "relative_intensity": null, "raman_active": true, "kinetic_energy": "Co 48%, O 30%, Ni 19%"}, {"frequency_cm-1": 176, "symmetry": "Au", "relative_intensity": null, "raman_active": false, "kinetic_energy": "Ni 94%"}, {"frequency_cm-1": 176, "symmetry": "B1u (∥ c)", "relative_intensity": 0, "raman_active": false, "kinetic_energy": "Ni 95%"}, {"frequency_cm-1": 180, "symmetry": "B2u (∥ b)", "relative_intensity": 0, "raman_active": false, "kinetic_energy": "Ni 73%"}, {"frequency_cm-1": 182, "symmetry": "Ag", "relative_intensity": null, "raman_active": true, "kinetic_energy": "Co 58%, O 34%"}, {"frequency_cm-1": 187, "symmetry": "B2g", "relative_intensity": null, "raman_active": true, "kinetic_energy": "Co 45%, Ni 28%, O 25%"}, {"frequency_cm-1": 187, "symmetry": "B2u (∥ b)", "relative_intensity": 0, "raman_active": false, "kinetic_energy": "Ni 76%, O 15%"}, {"frequency_cm-1": 189, "symmetry": "Ag", "relative_intensity": null, "raman_active": true, "kinetic_energy": "Ni 64%, O 20%"}, {"frequency_cm-1": 192, "symmetry": "B3u (∥ a)", "relative_intensity": 0, "raman_active": false, "kinetic_energy": "Ni 73%"}, {"frequency_cm-1": 195, "symmetry": "B1g", "relative_intensity": null, "raman_active": true, "kinetic_energy": "Ni 51%, Co 35%"}, {"frequency_cm-1": 204, "symmetry": "B3u (∥ a)", "relative_intensity": 0, "raman_active": false, "kinetic_energy": "Ni 57%, Co 27%, O 15%"}, {"frequency_cm-1": 206, "symmetry": "Au", "relative_intensity": null, "raman_active": false, "kinetic_energy": "Ni 41%, Co 39%, O 19%"}, {"frequency_cm-1": 210, "symmetry": "B1g", "relative_intensity": null, "raman_active": true, "kinetic_energy": "Ni 79%, O 15%"}, {"frequency_cm-1": 215, "symmetry": "B1u (∥ c)", "relative_intensity": 2, "raman_active": false, "kinetic_energy": "Ni 42%, Co 42%, O 16%"}, {"frequency_cm-1": 219, "symmetry": "B3u (∥ a)", "relative_intensity": 0, "raman_active": false, "kinetic_energy": "Ni 87%"}, {"frequency_cm-1": 243, "symmetry": "B3u (∥ a)", "relative_intensity": 0, "raman_active": false, "kinetic_energy": "Ni 69%, O 15%"}, {"frequency_cm-1": 257, "symmetry": "B1g", "relative_intensity": null, "raman_active": true, "kinetic_energy": "Co 71%, O 27%"}, {"frequency_cm-1": 263, "symmetry": "B2u (∥ b)", "relative_intensity": 0, "raman_active": false, "kinetic_energy": "Ni 90%"}, {"frequency_cm-1": 275, "symmetry": "B2u (∥ b)", "relative_intensity": 2, "raman_active": false, "kinetic_energy": "Ni 58%, Co 26%"}, {"frequency_cm-1": 277, "symmetry": "B2g", "relative_intensity": null, "raman_active": true, "kinetic_energy": "O 88%", "motion": "turns BO₃ groups"}, {"frequency_cm-1": 282, "symmetry": "Au", "relative_intensity": null, "raman_active": false, "kinetic_energy": "O 68%, B 21%", "motion": "shifts BO₃ groups"}, {"frequency_cm-1": 288, "symmetry": "B3g", "relative_intensity": null, "raman_active": true, "kinetic_energy": "O 77%, B 16%", "motion": "shifts BO₃ groups"}, {"frequency_cm-1": 301, "symmetry": "B2u (∥ b)", "relative_intensity": 0, "raman_active": false, "kinetic_energy": "Ni 89%"}, {"frequency_cm-1": 302, "symmetry": "B3u (∥ a)", "relative_intensity": 0, "raman_active": false, "kinetic_energy": "Ni 45%, Co 44%"}, {"frequency_cm-1": 304, "symmetry": "B2g", "relative_intensity": null, "raman_active": true, "kinetic_energy": "O 69%, Ni 20%", "motion": "stretches Ni–O"}, {"frequency_cm-1": 307, "symmetry": "B1g", "relative_intensity": null, "raman_active": true, "kinetic_energy": "Co 51%, Ni 42%"}, {"frequency_cm-1": 309, "symmetry": "B1u (∥ c)", "relative_intensity": 3, "raman_active": false, "kinetic_energy": "O 90%", "motion": "turns BO₃ groups"}, {"frequency_cm-1": 309, "symmetry": "Ag", "relative_intensity": null, "raman_active": true, "kinetic_energy": "Ni 42%, Co 38%, O 20%"}, {"frequency_cm-1": 312, "symmetry": "B3g", "relative_intensity": null, "raman_active": true, "kinetic_energy": "O 90%", "motion": "turns BO₃ groups"}, {"frequency_cm-1": 323, "symmetry": "B1u (∥ c)", "relative_intensity": 12, "raman_active": false, "kinetic_energy": "O 61%, B 17%", "motion": "shifts BO₃ groups"}, {"frequency_cm-1": 324, "symmetry": "B2u (∥ b)", "relative_intensity": 0, "raman_active": false, "kinetic_energy": "Ni 50%, Co 35%, O 15%"}, {"frequency_cm-1": 325, "symmetry": "Au", "relative_intensity": null, "raman_active": false, "kinetic_energy": "O 77%, Ni 23%", "motion": "turns BO₃ groups"}, {"frequency_cm-1": 338, "symmetry": "B3g", "relative_intensity": null, "raman_active": true, "kinetic_energy": "O 77%, Ni 20%", "motion": "turns BO₃ groups"}, {"frequency_cm-1": 338, "symmetry": "B1g", "relative_intensity": null, "raman_active": true, "kinetic_energy": "O 84%, B 15%", "motion": "shifts BO₃ groups"}, {"frequency_cm-1": 341, "symmetry": "Ag", "relative_intensity": null, "raman_active": true, "kinetic_energy": "O 65%, Ni 22%", "motion": "shifts BO₃ groups"}, {"frequency_cm-1": 342, "symmetry": "B1u (∥ c)", "relative_intensity": 0, "raman_active": false, "kinetic_energy": "O 80%, Ni 16%", "motion": "turns BO₃ groups"}, {"frequency_cm-1": 346, "symmetry": "B2u (∥ b)", "relative_intensity": 0, "raman_active": false, "kinetic_energy": "O 64%, Ni 24%", "motion": "shifts BO₃ groups"}, {"frequency_cm-1": 348, "symmetry": "B3u (∥ a)", "relative_intensity": 5, "raman_active": false, "kinetic_energy": "O 67%, Ni 16%", "motion": "shifts BO₃ groups"}, {"frequency_cm-1": 352, "symmetry": "B2g", "relative_intensity": null, "raman_active": true, "kinetic_energy": "O 88%", "motion": "turns BO₃ groups"}, {"frequency_cm-1": 359, "symmetry": "B3u (∥ a)", "relative_intensity": 16, "raman_active": false, "kinetic_energy": "Ni 62%, Co 23%", "motion": "stretches Ni–O"}, {"frequency_cm-1": 366, "symmetry": "B1g", "relative_intensity": null, "raman_active": true, "kinetic_energy": "O 81%", "motion": "shifts BO₃ groups"}, {"frequency_cm-1": 368, "symmetry": "Au", "relative_intensity": null, "raman_active": false, "kinetic_energy": "O 82%", "motion": "turns BO₃ groups"}, {"frequency_cm-1": 378, "symmetry": "B3u (∥ a)", "relative_intensity": 4, "raman_active": false, "kinetic_energy": "O 74%"}, {"frequency_cm-1": 390, "symmetry": "B1g", "relative_intensity": null, "raman_active": true, "kinetic_energy": "O 83%", "motion": "stretches Ni–O"}, {"frequency_cm-1": 391, "symmetry": "Ag", "relative_intensity": null, "raman_active": true, "kinetic_energy": "O 59%, Co 32%", "motion": "shifts BO₃ groups"}, {"frequency_cm-1": 407, "symmetry": "B2u (∥ b)", "relative_intensity": 5, "raman_active": false, "kinetic_energy": "O 77%, Co 19%", "motion": "turns BO₃ groups"}, {"frequency_cm-1": 410, "symmetry": "Ag", "relative_intensity": null, "raman_active": true, "kinetic_energy": "O 95%", "motion": "turns BO₃ groups"}, {"frequency_cm-1": 415, "symmetry": "B3u (∥ a)", "relative_intensity": 1, "raman_active": false, "kinetic_energy": "O 73%, Ni 18%", "motion": "stretches Ni–O"}, {"frequency_cm-1": 420, "symmetry": "B2u (∥ b)", "relative_intensity": 15, "raman_active": false, "kinetic_energy": "O 63%, Ni 19%", "motion": "stretches Ni–O"}, {"frequency_cm-1": 440, "symmetry": "B2g", "relative_intensity": null, "raman_active": true, "kinetic_energy": "O 97%", "motion": "stretches Co–O and Ni–O"}, {"frequency_cm-1": 441, "symmetry": "B1u (∥ c)", "relative_intensity": 24, "raman_active": false, "kinetic_energy": "O 95%", "motion": "stretches Co–O and Ni–O"}, {"frequency_cm-1": 444, "symmetry": "B1g", "relative_intensity": null, "raman_active": true, "kinetic_energy": "O 97%", "motion": "stretches Ni–O"}, {"frequency_cm-1": 446, "symmetry": "B3g", "relative_intensity": null, "raman_active": true, "kinetic_energy": "O 94%", "motion": "stretches Co–O and Ni–O"}, {"frequency_cm-1": 447, "symmetry": "Au", "relative_intensity": null, "raman_active": false, "kinetic_energy": "O 93%", "motion": "stretches Co–O and Ni–O"}, {"frequency_cm-1": 473, "symmetry": "Ag", "relative_intensity": null, "raman_active": true, "kinetic_energy": "O 86%", "motion": "stretches Ni–O"}, {"frequency_cm-1": 476, "symmetry": "B2u (∥ b)", "relative_intensity": 5, "raman_active": false, "kinetic_energy": "O 86%", "motion": "stretches Ni–O"}, {"frequency_cm-1": 492, "symmetry": "B3u (∥ a)", "relative_intensity": 0, "raman_active": false, "kinetic_energy": "O 80%, Ni 18%", "motion": "stretches Ni–O"}, {"frequency_cm-1": 522, "symmetry": "B3g", "relative_intensity": null, "raman_active": true, "kinetic_energy": "O 79%, Co 21%", "motion": "stretches Co–O"}, {"frequency_cm-1": 525, "symmetry": "B2g", "relative_intensity": null, "raman_active": true, "kinetic_energy": "O 78%, Co 22%", "motion": "stretches Co–O"}, {"frequency_cm-1": 529, "symmetry": "Au", "relative_intensity": null, "raman_active": false, "kinetic_energy": "O 81%, Co 19%", "motion": "stretches Co–O"}, {"frequency_cm-1": 531, "symmetry": "B1u (∥ c)", "relative_intensity": 38, "raman_active": false, "kinetic_energy": "O 80%, Co 20%", "motion": "stretches Co–O"}, {"frequency_cm-1": 534, "symmetry": "B3u (∥ a)", "relative_intensity": 27, "raman_active": false, "kinetic_energy": "O 79%, Co 20%", "motion": "stretches Co–O and Ni–O"}, {"frequency_cm-1": 539, "symmetry": "B2u (∥ b)", "relative_intensity": 6, "raman_active": false, "kinetic_energy": "O 77%, Co 19%", "motion": "stretches Ni–O"}, {"frequency_cm-1": 541, "symmetry": "Ag", "relative_intensity": null, "raman_active": true, "kinetic_energy": "O 85%", "motion": "stretches Ni–O"}, {"frequency_cm-1": 560, "symmetry": "B1g", "relative_intensity": null, "raman_active": true, "kinetic_energy": "O 77%, Co 16%", "motion": "stretches Ni–O"}, {"frequency_cm-1": 560, "symmetry": "B3u (∥ a)", "relative_intensity": 0, "raman_active": false, "kinetic_energy": "O 84%", "motion": "stretches Ni–O"}, {"frequency_cm-1": 564, "symmetry": "B2u (∥ b)", "relative_intensity": 8, "raman_active": false, "kinetic_energy": "O 87%", "motion": "stretches Ni–O"}, {"frequency_cm-1": 570, "symmetry": "Ag", "relative_intensity": null, "raman_active": true, "kinetic_energy": "O 90%", "motion": "stretches Co–O and Ni–O"}, {"frequency_cm-1": 588, "symmetry": "B1g", "relative_intensity": null, "raman_active": true, "kinetic_energy": "O 92%", "motion": "stretches Co–O and Ni–O"}, {"frequency_cm-1": 628, "symmetry": "Ag", "relative_intensity": null, "raman_active": true, "kinetic_energy": "O 91%", "motion": "stretches Ni–O and Co–O"}, {"frequency_cm-1": 641, "symmetry": "B2u (∥ b)", "relative_intensity": 4, "raman_active": false, "kinetic_energy": "O 92%", "motion": "bends BO₃ groups"}, {"frequency_cm-1": 648, "symmetry": "B3u (∥ a)", "relative_intensity": 3, "raman_active": false, "kinetic_energy": "O 91%", "motion": "bends BO₃ groups"}, {"frequency_cm-1": 649, "symmetry": "B1g", "relative_intensity": null, "raman_active": true, "kinetic_energy": "O 85%", "motion": "stretches Ni–O and Co–O"}, {"frequency_cm-1": 659, "symmetry": "B1g", "relative_intensity": null, "raman_active": true, "kinetic_energy": "O 92%", "motion": "bends BO₃ groups"}, {"frequency_cm-1": 663, "symmetry": "Ag", "relative_intensity": null, "raman_active": true, "kinetic_energy": "O 90%", "motion": "bends BO₃ groups"}, {"frequency_cm-1": 666, "symmetry": "B3u (∥ a)", "relative_intensity": 1, "raman_active": false, "kinetic_energy": "O 91%", "motion": "stretches Ni–O and Co–O"}, {"frequency_cm-1": 668, "symmetry": "Ag", "relative_intensity": null, "raman_active": true, "kinetic_energy": "O 89%", "motion": "stretches Ni–O and Co–O"}, {"frequency_cm-1": 670, "symmetry": "B2u (∥ b)", "relative_intensity": 1, "raman_active": false, "kinetic_energy": "O 88%", "motion": "bends BO₃ groups"}, {"frequency_cm-1": 673, "symmetry": "B3u (∥ a)", "relative_intensity": 2, "raman_active": false, "kinetic_energy": "O 90%", "motion": "bends BO₃ groups"}, {"frequency_cm-1": 679, "symmetry": "B2u (∥ b)", "relative_intensity": 0, "raman_active": false, "kinetic_energy": "O 88%", "motion": "bends BO₃ groups"}, {"frequency_cm-1": 679, "symmetry": "B3g", "relative_intensity": null, "raman_active": true, "kinetic_energy": "B 76%, O 24%", "motion": "bends BO₃ groups"}, {"frequency_cm-1": 679, "symmetry": "Au", "relative_intensity": null, "raman_active": false, "kinetic_energy": "B 75%, O 24%", "motion": "bends BO₃ groups"}, {"frequency_cm-1": 680, "symmetry": "B2g", "relative_intensity": null, "raman_active": true, "kinetic_energy": "B 75%, O 25%", "motion": "bends BO₃ groups"}, {"frequency_cm-1": 681, "symmetry": "B1u (∥ c)", "relative_intensity": 13, "raman_active": false, "kinetic_energy": "B 74%, O 26%", "motion": "bends BO₃ groups"}, {"frequency_cm-1": 685, "symmetry": "B1g", "relative_intensity": null, "raman_active": true, "kinetic_energy": "O 91%", "motion": "bends BO₃ groups"}, {"frequency_cm-1": 957, "symmetry": "B2u (∥ b)", "relative_intensity": 0, "raman_active": false, "kinetic_energy": "O 99%", "motion": "stretches B–O symmetrically"}, {"frequency_cm-1": 960, "symmetry": "Ag", "relative_intensity": null, "raman_active": true, "kinetic_energy": "O 99%", "motion": "stretches B–O symmetrically"}, {"frequency_cm-1": 963, "symmetry": "B1g", "relative_intensity": null, "raman_active": true, "kinetic_energy": "O 99%", "motion": "stretches B–O symmetrically"}, {"frequency_cm-1": 968, "symmetry": "B3u (∥ a)", "relative_intensity": 0, "raman_active": false, "kinetic_energy": "O 99%", "motion": "stretches B–O symmetrically"}, {"frequency_cm-1": 1226, "symmetry": "B2u (∥ b)", "relative_intensity": 100, "raman_active": false, "kinetic_energy": "B 75%, O 24%", "motion": "stretches B–O antisymmetrically"}, {"frequency_cm-1": 1250, "symmetry": "Ag", "relative_intensity": null, "raman_active": true, "kinetic_energy": "B 74%, O 25%", "motion": "stretches B–O antisymmetrically"}, {"frequency_cm-1": 1275, "symmetry": "B3u (∥ a)", "relative_intensity": 30, "raman_active": false, "kinetic_energy": "B 74%, O 25%", "motion": "stretches B–O antisymmetrically"}, {"frequency_cm-1": 1303, "symmetry": "B3u (∥ a)", "relative_intensity": 49, "raman_active": false, "kinetic_energy": "B 73%, O 26%", "motion": "stretches B–O antisymmetrically"}, {"frequency_cm-1": 1306, "symmetry": "B1g", "relative_intensity": null, "raman_active": true, "kinetic_energy": "B 73%, O 27%", "motion": "stretches B–O antisymmetrically"}, {"frequency_cm-1": 1311, "symmetry": "Ag", "relative_intensity": null, "raman_active": true, "kinetic_energy": "B 74%, O 26%", "motion": "stretches B–O antisymmetrically"}, {"frequency_cm-1": 1335, "symmetry": "B2u (∥ b)", "relative_intensity": 6, "raman_active": false, "kinetic_energy": "B 72%, O 27%", "motion": "stretches B–O antisymmetrically"}, {"frequency_cm-1": 1358, "symmetry": "B1g", "relative_intensity": null, "raman_active": true, "kinetic_energy": "B 72%, O 28%", "motion": "stretches B–O antisymmetrically"}]}, "structure": {"cell": {"a": 9.183, "b": 11.96, "c": 2.932}, "sites": [["Ni", "2a", 0, 0, 0], ["Ni", "2d", 0, 0.5, 0.5], ["Ni", "4g", 0.0031, 0.2795, 0], ["Co", "4h", 0.2412, 0.8876, 0.5], ["B", "4h", 0.233, 0.1391, 0.5], ["O", "4g", 0.1136, 0.8573, 0], ["O", "4g", 0.1239, 0.4212, 0], ["O", "4h", 0.1185, 0.6404, 0.5], ["O", "4h", 0.1552, 0.0397, 0.5], ["O", "4h", 0.1586, 0.2392, 0.5]], "relaxed_in": "r²SCAN+U (U = 2.4 eV on Ni and 2.3 eV on Co)", "starting_structure": "a guess, made by putting other elements into another crystal's structure, and relaxing or resizing it with learned potentials"}, "ground_state": {"method": "r²SCAN+U", "program": "dft", "energy_above_hull_meV_per_atom": 0, "magnetic_order": "ferrimagnetic"}, "notes_on_the_results": {"notes": ["The Born charges, as means over directions and each element's atoms, are 2.17 for Ni, 2.69 for Co, 2.36 for B and −1.88 for O. A line's dipole needn't follow from the mean Born charges, since their principal values run from 1.55 to 2.81 for Ni, from 1.81 to 3.77 for Co, from 0.77 to 3.42 for B and from −3.01 to −1.16 for O."]}, "run_times": {"this_property": ["r²SCAN+U finite-difference Γ-point phonons with their ground state (36 atoms, 60 k-points, spin-polarised): 19 min on 16 vCPUs (AMD EPYC).", "r²SCAN+U single point with Berry-phase polarisation, 37 runs (36 atoms, 120 k-points, spin-polarised): 42 s to 7.5 min each on 16 vCPUs, summing to 80 min.", "HSE06 single point (36 atoms, 12 k-points, spin-polarised): 8.0 min on 16 vCPUs (Intel Xeon).", "HSE06 DFPT permittivity and Born charges with their ground state (36 atoms, 12 k-points, further k-points of its own for the field's response, spin-polarised): 12 min on 32 vCPUs (Intel Xeon).", "Together these used 35 vCPU-hours."]}}